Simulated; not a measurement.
{"formula": "In5Ga2Sn4", "space_group": "C2/m", "property": "plasma frequency and Fermi velocity", "method": {"name": "r²SCAN", "program": "The DFT code and BoltzTraP2 26.3.1", "known_error": "In our tests on 28 metals, its plasma frequencies missed the measured ones by 13% in the median and were mostly too high, most of all in the magnets Fe and FeSn, at 1.7 and 2.6 times the measured."}, "notes": ["BoltzTraP2 interpolated the bands from 14070 irreducible k-points. The sums over the Fermi surface are at 300 K, without spin–orbit coupling. The plasma frequency is Drude's, unscreened. All electrons are taken to have one mean free path λ, which isn't calculated. Correlations that make electrons heavier are left out.", "The remaining notes are on the crystal's structure and ground state.", "r²SCAN puts grey tin, the reference for Sn, about 0.1 eV per atom too far below white tin, the metal (against the real difference in Mehl et al., arXiv:2010.07168). So a metal's formation energy can be about 0.1 eV too high for each Sn atom, as our fit to measured intermetallics also finds, with a wide scatter. That changes its energy above the hull only where elemental Sn is a competing phase."], "values": {"plasma_frequency_eV": 6.68, "rms_fermi_velocity_1e5_m_per_s": 10.2, "resistivity_times_mean_free_path_1e-16_ohm_m2": 12.3, "lowest_plasma_frequency_eV": 6.49, "highest_plasma_frequency_eV": 6.95, "resistivity_times_mean_free_path_along_best_axis_1e-16_ohm_m2": 11.5, "resistivity_times_mean_free_path_along_worst_axis_1e-16_ohm_m2": 13.6}, "structure": {"cell": {"a": 19.847, "b": 3.241, "c": 9.012, "beta": 102.26}, "sites": [["In", "2a", 0, 0, 0], ["In", "4i", 0.3173, 0, 0.0909], ["In", "4i", 0.3734, 0, 0.7979], ["Ga", "4i", 0.0868, 0, 0.456], ["Sn", "4i", 0.2222, 0, 0.6306], ["Sn", "4i", 0.4656, 0, 0.3038]], "relaxed_in": "r²SCAN", "starting_structure": "a calculated one from the Alexandria database"}, "ground_state": {"method": "r²SCAN", "program": "dft", "energy_above_hull_meV_per_atom": 94, "magnetic_order": "none"}, "notes_on_the_results": {"notes": ["The plasma frequency is 6.95 eV at 12° from the normal to the ab plane, 6.58 along b and 6.49 at 12° from a, with a root mean square of 6.68. On their own k-mesh, these sums have 0.42 states per eV and atom at the Fermi level.", "The resistivity times λ is 11.5 × 10⁻¹⁶ Ω m² at 2° from the normal to the ab plane, 12.1 along b and 13.6 at 2° from a, with a harmonic mean of 12.3."]}, "run_times": {"this_property": ["r²SCAN single point with band energies, 20 runs (11 atoms, 192 k-points): from 15 s (bands at 320 k-points) to 1.8 min (bands at 1,556 k-points) on 16 vCPUs, summing to 16 min.", "BoltzTraP2, band interpolation and Boltzmann transport, 4 runs (11 atoms, 10 bands): from 13 s (96 irreducible k-points) to 26 s (1,556 irreducible k-points) on 4 vCPUs (Intel Xeon), summing to 79 s.", "BoltzTraP2, band interpolation and Boltzmann transport, 2 runs (11 atoms, 10 bands): 90 s (4,881 irreducible k-points) and 8.2 min (14,070 irreducible k-points) on 32 vCPUs (AMD EPYC).", "Together these used 9.5 vCPU-hours."]}}